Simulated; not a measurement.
{"step": "Al(CH3)3* → Al(CH3)2* + CH3*", "covered_by": "CH3*, 7 in the cell, or 6.5 a nm²", "face": "RuAl(100)", "about": "Part of a network of reactions for the thermal atomic layer deposition of RuAl on itself. The slab was cut from the crystal at rev-vdW-DF2's lattice (a = 2.993 Å), and is 8.8 Å thick, with its lowest 57% of atoms held and Al outermost. In rev-vdW-DF2 it had the lowest surface energy of 8 endings of 5 low-index faces that aren't polar, each in its smallest cell, at chemical potentials midway between those of the film's equilibria with its two neighbouring solids. In rev-vdW-DF2's tests of this slab with Cl, CO and an adatom, a finer k-mesh than the energies' moved an energy of adsorption by up to 0.02 eV (0.9%), a wider cell (where the site was the same) by 0.02 eV (0.9%), and more held layers by 0.02 eV (1.2%), where the percentages are of those energies' mean size.", "method": "Plane-wave PAW DFT in our DFT code. rev-vdW-DF2 made the structures and vibrations, from starts that learned potentials proposed, and r²SCAN+rVV10, optB88-vdW and RPBE are single points on those structures. optB88-vdW is close kin to rev-vdW-DF2, so their agreement shows little. RPBE has no dispersion, so it binds large fragments too weakly, to the slab and to each other. A star marks what is adsorbed. Energies are electronic, with no zero-point energy unless they say so. PET-MAD ran with D3 dispersion. The slab is Al48Ru36, with its lowest 48 atoms held, in a cell of 1.07 nm² by 27.5 Å, with a dipole correction. Its k-mesh is 2×2 shifted for structures and 3×3 for energies, which are extrapolated from a Gaussian smearing of 0.2 eV. Each energy had a search for lower electronic states. rev-vdW-DF2's also tested for a magnet, and the other methods have spin only where it found one. In a bond or a structure the slab's atoms are marked (s) and the layer's (l), and z is from the slab's highest atom under the layer alone. Atoms count as bonded within 1.22 times the sum of their covalent radii plus 0.1 Å, and hollows of different stacking aren't told apart. Wavenumbers are with the slab held still, so by the reduced mass the stretch of a bond to one of its atoms is too low, by up to about half where that atom is much the lighter. The layer is held still too, so the stretch of a heavy atom's bond to one of its light atoms can be several times too low. The layer's copies are spectators, and whatever the equation names is added to them. Every structure has that same count, which stay whole on the slab but are arranged anew, and its energy is taken against the layer alone, as its own search arranged it, which needn't be the lowest way. What is added can squeeze the spectators into the rest of a small cell, which can cost more than on a wide face at this coverage. Only a metal atom that is added, bare or in a complex, may bond to spectators, and not if one of its ligands is their like. Any other bond to one counts as another species, and so as another step. Whether such a layer would form, or last at a process's temperature, isn't tested here. Each reactant and product is at its lowest found, in a cell of its own with the whole layer. But Al(CH3)3* was sought by landing the free molecule, so a lower form may lie behind a barrier. A path may pass through such a form, and the values still count from the given one.", "the_layer_alone_in_rev-vdW-DF2": {"copies_by_their_bonds": {"C to 1 Al": 7}}, "search": "The learned potential PET-MAD began 18 scans and 40 guesses with the bonds half made, tried tops in 64 further arrangements of the spectators, and refined the lowest. DFT tried 2 of its lowest paths, and a lower one may exist. Moves between sites, of the spectators too, are taken to be faster than the step.", "known_errors": ["Against 15 barriers of small molecules on Ru, Rh, Ir and NiAl, derived from measurements (three are those of functionals that match molecular beams, one of them RPBE), the mean absolute error was 0.41 eV (46% of the mean size) in rev-vdW-DF2, 0.50 (55%) in r²SCAN+rVV10, 0.35 (39%) in optB88-vdW and 0.16 (18%) in RPBE. On average rev-vdW-DF2 put the 7 from the gas 0.56 eV (77%) too low, the 5 splittings on the surface 0.29 eV (31%) too low and the 3 recombinations 0.28 eV (22%) too high. In rev-vdW-DF2, 29 differences between them of over 0.2 eV (0.87 on average) were 58% off, and 86% had the right sign. So rev-vdW-DF2 missed our pass mark (0.2 eV and 25%, with differences under 50% off and 85% right in sign). RPBE met it. Trends between faces are barely tested. No measured case had a halogen, a precursor or a large ligand, or was on Mo or a silicide.", "In all 26 whole reactions that were checked against tabulated enthalpies (of metal halides, carbonyls and RuO₄), all four methods put the way from the gaseous precursor to the film too far uphill, by a mean 1.6 to 1.9 eV a molecule (47% to 57% of the mean size). Their spread doesn't show this error, and how it's shared among the steps is unknown.", "That check is of clean faces. Among spectators only two values were checked, water's binding among O on Ru and CO's barrier to burning among O on Rh (with 0.44 of a layer, against the measured 0.5), and the mean absolute error was 0.18 eV (20% of the mean size) in rev-vdW-DF2, 0.33 (37%) in r²SCAN+rVV10, 0.18 (21%) in optB88-vdW and 0.27 (30%) in RPBE. These are too few for a pass.", "A lower arrangement may exist. A fragment that is no step's reactant has seldom had such a start.", "Of 161 random states and tops on covered faces, a search twice as long from another seed found one lower by over 0.1 eV for 29 (18%), by 1.12 eV at most, and only a higher one for 25. It found one for 1 of the 2 that had none.", "In 14 random cases with no spin in the narrower cells, VASP's r²SCAN+rVV10 gave the saddles' heights over their two ends within 0.008 eV of this program's on average (1.0% of their mean size), and 0.04 eV at worst."], "outcome": "On the lowest proposed path DFT couldn't converge this step's saddle, so the barrier is only an estimate, which may be too high or too low. The top is no stationary point: DFT relaxed it with its reacting coordinates held where PET-MAD's path was highest, and with springs on any other bond within the adsorbate that was about to part. ", "top_above_the_reactants_eV": {"clean": {"rev-vdW-DF2": 0.95, "r²SCAN+rVV10": 1.13, "optB88-vdW": 0.91, "RPBE": 0.85}}, "top_above_the_free_molecule_eV": {"clean": {"rev-vdW-DF2": -0.54, "r²SCAN+rVV10": -0.58, "optB88-vdW": -0.56, "RPBE": 0.3}}, "top_above_the_products_eV": {"clean": {"rev-vdW-DF2": 0.51, "r²SCAN+rVV10": 0.49, "optB88-vdW": 0.54, "RPBE": 0.61}}, "reaction_energy_eV": {"covered": {"rev-vdW-DF2": 0.57, "r²SCAN+rVV10": 0.51, "optB88-vdW": 0.65, "RPBE": 1.45, "range": "0.94 eV, 118% of their mean size (0.14 eV without RPBE)", "signs": "agree"}, "clean": {"rev-vdW-DF2": 0.43, "r²SCAN+rVV10": 0.63, "optB88-vdW": 0.37, "RPBE": 0.24}}, "entrance": "PET-MAD pressed the molecule through the layer onto the slab and lifted it off in several ways, and DFT relaxed only the highest point of the lowest one or two, with the height of its centre held and springs that keep its bonds from stretching far, which can raise it. A point whose layer then moved by over 0.8 Å is passed over, so the easiest way in may be lower. It lay 4.4 Å from the slab, and at 0.54 eV against the free molecule in rev-vdW-DF2. It was still 1.2 Å above the layer there, so that energy probably comes from bending the molecule or rearranging the layer, which weren't told apart. It may be a real cost of getting ready to bind, or may be the search's. The layer moved by up to 0.3 Å in that relaxation, so a point further in may lie higher.", "in_rev-vdW-DF2": {"apart": {"Al(CH3)3*": "C to 1 Al", "Al(CH3)2*": "Al to 4 Al and 1 Ru; C to 1 Al", "CH3*": "C to 1 Al"}, "at_the_top": {"bonds_to_the_slab_Å": {"Al1–Al(s)": [2.58, 2.92], "C2–Al(s)": [2.01], "C10–Al(s)": [2.28]}, "own_bonds_Å": {"Al1–C6": 1.97, "Al1–C10": 2.02}, "bader_charge_e": -0.96, "bader_charges_e": {"Al1": 1.27, "C2": -0.69, "C6": -0.69, "C10": -0.96}, "work_function_eV": {"the_layer_alone": 5.05, "with_it": 4.77}, "wavenumbers_cm-1": "42 111 121 142 155 175 189 203 253 273 292 412 453 519 571 576 591 616 619 647 697 1149 1166 1235 1357 1374 1392 1401 1408 1422 2933 2939 2963 2976 3006 3022 3034 3046 3056", "to_the_nearest_spectators_Å": ["H13–H(l) 1.96", "H4–H(l) 2.11", "H11–C(l) 2.16"]}}, "notes": ["Al(CH3)3* is bound differently on the clean face (Al to 4 Al and 1 Ru; C to 1 Al (×2)), so the two faces' values are of unlike states.", "In RPBE the reactant lies above the free molecule at this structure, so barriers and rates from that state mean little there."], "doubts": ["Some of these results are doubtful; see the notes after them."], "notes_on_the_results": {"doubts": ["In rev-vdW-DF2 1 of 3 starts of Al(CH3)2* didn't stay as they were. The lowest of those bonded to a spectator, or changed or pushed off one, 0.85 eV below the given state, which may be short-lived."]}, "run_times": ["a search for a fragment's layers with the learned potential PET-MAD (140 atoms): 3,608 s on 16 vCPUs (AMD EPYC).", "anneals by molecular dynamics, and relaxations with a learned potential, and not DFT (112 atoms): 121 s on one shared H100.", "relaxations with a learned potential, and not DFT (112 atoms): 1 s on one shared H100.", "rev-vdW-DF2 relaxation of a slab in our DFT code, 5 runs (112 atoms): 65 to 290 s each on 16 vCPUs (AMD EPYC).", "rev-vdW-DF2 single point on a slab in our DFT code, with a search for lower electronic states, 4 runs (112 to 125 atoms): 27 to 703 s each on 16 vCPUs (AMD EPYC, Intel Xeon).", "a search for a fragment's poses with the learned potential PET-MAD (97 atoms): 335 s on 16 vCPUs (AMD EPYC).", "a search for a step's saddles with the learned potential PET-MAD, 2 runs (97 to 125 atoms): 1,321 to 2,655 s each on 16 vCPUs (AMD EPYC, Intel Xeon).", "a search for a fragment's poses among spectators with the learned potential PET-MAD (125 atoms): 1,344 s on 16 vCPUs (Intel Xeon).", "rev-vdW-DF2 search for a saddle and its ends in our DFT code, with the learned potential PET-MAD choosing the steps (125 atoms): 3,191 s on 16 vCPUs (Intel Xeon).", "r²SCAN+rVV10 single point on a slab in our DFT code, with a search for lower electronic states, 2 runs (112 to 125 atoms): 136 to 187 s each on 16 vCPUs (AMD EPYC).", "optB88-vdW single point on a slab in our DFT code, with a search for lower electronic states, 2 runs (112 to 125 atoms): 46 to 77 s each on 16 vCPUs (AMD EPYC).", "RPBE single point on a slab in our DFT code, with a search for lower electronic states, 2 runs (112 to 125 atoms): 35 to 74 s each on 16 vCPUs (AMD EPYC, Intel Xeon).", "rev-vdW-DF2 force constants of an adsorbate by finite differences in our DFT code, 3 runs (125 atoms): 551 to 673 s each on 16 vCPUs (AMD EPYC, Intel Xeon)."]}